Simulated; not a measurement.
{"property": "core-level binding energies and their shifts (XPS)", "surface": "dried amorphous SiO₂, with strained, exposed Si and 1.4 free OH per nm²", "species": "AcOH (acetic acid), after a reaction on the surface. It is split into C2H3O2 (bonded to the surface's Si) and H (bonded to the surface's O). Within the adsorbate 1 O–H bond opened. Within the slab 1 Si–O bond opened.", "structure_from": "r²SCAN+rVV10 in our DFT code relaxed it, after a search with a learned potential. That search was for the whole adsorbate and met this product on the way, so other products may lie lower, and the barrier to it wasn't calculated.", "series": ["Core levels of the products of the adsorption of the carboxylic acids, RCOOH, on dried amorphous SiO₂, with strained, exposed Si and 1.4 free OH per nm², changing the group R", "Core levels of the products of the adsorption of AcOH on amorphous SiO₂, changing how the surface is ended"], "slab": "The slab was cut from a glass that the learned potential PET-MAD-S 1.6 quenched from the melt, and that r²SCAN+rVV10 relaxed to zero stress. Its lower part is held, and the cut bonds there are capped with H or OH. That potential chose which silanols to condense, and annealed the top, and r²SCAN+rVV10 then chose among several forms. Here its cell has 60 O, 29 Si, 12 H and 2 C in all, on 1.45 nm², which makes 0.69 of the added species per nm². This is one patch of 1.5 nm² of one glass, whose sites differ from each other and from other patches'. It has strained small rings, and hollows about 5 Å deep. Its two silanols are a vicinal pair, with no hydrogen bond. One top Si is strongly flattened, and may be unusually reactive. The clean face is metastable, as a rearranged form of a slab of 95 atoms lies about 2.4 eV lower in r²SCAN+rVV10.", "definition": "A binding energy is the energy that takes one electron out of that atom's core shell, with the other electrons relaxed and the nuclei held, as in the main line of an X-ray photoelectron spectrum (XPS). It counts from the clean face's vacuum level, with the substrate's own lines held where they are on the clean face, as spectra are aligned in practice. A measured spectrum counts from the sample's Fermi level, and so lies several eV lower, so it's the distances between the lines here, the substrate's included, that compare with one. A shift is this line less the other, so that a positive one is a higher binding energy. Its initial-state part is the change in the depth of the shell's Kohn–Sham level without a hole, and its final-state part is the rest, which is negative where the hole is better screened. Satellites, multiplets and vibrations are left out.", "method": "Plane-wave PAW DFT in VASP 6.6.1, in r²SCAN, HSE06 and PBEsol, all on that one structure, with a cutoff of 450 eV, real-space projectors, Gaussian smearing of 0.05 eV, the Γ point, and the Coulomb kernel cut off across the vacuum. The PAW files are O, Si_GW, H and C. Each energy is the difference of two self-consistent total energies, with and without the hole (ΔSCF). The hole is spherical and has no spin, and the rest of the core is frozen. The runs have no spin. The electron leaves the slab. Our own classical correction turns the thin slab, with a hole in every cell, into a thick solid with one hole. It treats the hole as a charge in a layered dielectric (after Komsa and Pasquarello, Phys. Rev. Lett. 110, 095505, 2013), whose permittivity is the slab's own answer to a field in r²SCAN. With a hole the bands' fillings are held, with few or no empty bands, so VASP's warnings of too few bands and of their order are expected. The energy is minimised until a step gains under 3 meV, or for at most 16 steps (twice, if those still gain over 30), in PBEsol from the ground state's orbitals, and then in each other functional from the last one's. That aims at the state which grows out of the ground state, though where the hole pulls an empty level down, electrons can drift into it. Charges are Bader's, from critic2, and count the hole's own. They're only a rough guide to a shift, since a hole makes its atom's basin swell, and the border between two atoms of one element moves easily. So a species' gain of Bader electrons overstates what the hole draws from the slab, most of all where its atom is bonded to the surface. A bond here is a distance within about 0.4 Å of the sum of two covalent radii.", "scale": "The calculation gives only differences, so each functional is made to match one measured line of each element, which no shift depends on: O 1s at 539.9 eV in H2O gas (as given by Ozaki et al., 2016); C 1s at 290.84 eV in CH4 gas (as given by Wang and Chong, 2025); Si 2p3/2 at 107.1 eV in SiH4 gas (our estimate from the 107.3 eV that Ozaki et al., 2016 give for Si 2p, which we take for the doublet's centre).", "known_errors": "Our lab check was on OH, water and small molecules on oxides, half of them on TiO₂. r²SCAN missed 14 measured shifts between two lines of one element in one sample by 0.30 eV on average, or 11% of their mean size (HSE06 by 0.31 eV and PBEsol by 0.29 eV), and by 1.1 at most, and had the right sign in 14 of the 14 of 0.2 eV or more. It missed 4 distances between lines of unlike elements by 0.34 eV on average, or 0.16% (HSE06 by 0.26 eV and PBEsol by 0.53 eV), and by 0.5 at most. That met our own marks. It had no case like this one, with such a species on this sort of substrate, so these values' errors may be larger. On the molecules by which we chose the PAW files, r²SCAN's shifts differed on average from those of all-electron PySCF, whose whole core relaxes, by 0.03 eV for O (2%; 8 molecules; 0.05 eV in the final-state part alone), 0.05 eV for C (1%; 10 molecules; 0.03 eV in the final-state part alone) and 0.18 eV for Si (7%; 6 molecules; 0.11 eV in the final-state part alone). In tests on a few insulators and semiconductors, a line moved by 0.03 eV on average and 0.16 at most with the holes twice as far apart, at the same coverage (21 holes, in PBEsol); by 0.03 eV on average and 0.10 at most with a thicker slab (9 holes, in PBEsol); by 0.01 eV on average and 0.08 at most with a finer k-mesh (15 holes, in PBEsol); by 0.03 eV on average and 0.13 at most with a cutoff of 600 eV and exact projectors (9 holes, in r²SCAN). Between our thin slabs of one compound, the distance of the substrate's own lines from each other varies by up to about 0.4 eV (0.7 in SrTiO₃). No shift of a surface species from a free molecule was checked against measurements, and such a one also has the error of the face's vacuum level. The lines are for this coverage, and include the field of the species in the other cells. In three PBEsol tests outside metals, a quarter of the coverage moved a line by 0.14 to 0.37 eV, or 14 to 27% of the species' change to the vacuum level. A line also depends on its structure: bonds 0.02 Å shorter moved one molecule's Hf 4f by 0.22 eV.", "substrate": {"about": "Its own lines are of a hole on one atom near the clean slab's middle, which is only 5 Å under its outermost atoms, moved by their initial-state shifts to the mean of that element's atoms there.", "binding_energy_eV": {"Si 2p3/2": {"r²SCAN": 108.81, "HSE06": 108.85, "PBEsol": 108.57}, "O 1s": {"r²SCAN": 538.17, "HSE06": 538.16, "PBEsol": 538.18}}, "standard_deviation_of_those_atoms'_levels_in_r²SCAN_eV": {"Si": 0.18, "O": 0.16}, "electronic_permittivity_in_the_slab's_middle_in_r²SCAN": 2.3, "change_of_the_vacuum_level_from_the_clean_face's_in_r²SCAN_eV": -0.5}, "lines": [{"line": "O 1s", "atom": "O1", "which_is": "O in C2H3O2, bonded to C, and to Si of the surface", "atoms_like_it_with_itself": 1, "bond_lengths_ang": {"C": [1.36], "surface Si": [1.66]}, "height_over_the_clean_face's_outermost_heavy_atom_ang": 0.5, "binding_energy_eV": {"r²SCAN": 539.16, "HSE06": 539.18, "PBEsol": 539.16}, "shifts": [{"from": "the substrate's own line", "eV": {"r²SCAN": 0.99, "HSE06": 1.02, "PBEsol": 0.99}, "initial-state_part_in_r²SCAN_eV": 0.92, "final-state_part_in_r²SCAN_eV": 0.07}, {"from": "free AcOH's O bonded to C", "eV": {"HSE06": 0.99, "PBEsol": 0.91}, "initial-state_part_in_r²SCAN_eV": 2.01, "final-state_part_in_r²SCAN_eV": -1.03}], "in_r²SCAN": {"bader_charge_without_and_with_the_hole_e": [-1.38, -0.78], "species'_gain_of_bader_electrons_with_the_hole": 0.14, "correction_for_the_hole's_images_already_included_eV": 2.38}}, {"line": "C 1s", "atom": "C2", "which_is": "C in C2H3O2, bonded to 2 O and C", "atoms_like_it_with_itself": 1, "bond_lengths_ang": {"O": [1.21, 1.36], "C": [1.49]}, "height_over_the_clean_face's_outermost_heavy_atom_ang": 1.0, "doubt": "Its energy was slow to settle, probably as electrons drifted into a level that the hole pulls down. So every functional's value may include some or all of that transfer, and a measured line may be split, or lie higher. ", "binding_energy_eV": {"r²SCAN": 295.2, "HSE06": 295.45, "PBEsol": 295.04}, "shifts": [{"from": "free AcOH's C bonded to 2 O and C", "eV": {"r²SCAN": -0.06, "HSE06": -0.02, "PBEsol": -0.13}, "initial-state_part_in_r²SCAN_eV": 0.96, "final-state_part_in_r²SCAN_eV": -1.02}], "in_r²SCAN": {"bader_charge_without_and_with_the_hole_e": [1.58, 0.46], "species'_gain_of_bader_electrons_with_the_hole": 0.13, "correction_for_the_hole's_images_already_included_eV": 2.43}}, {"line": "O 1s", "atom": "O3", "which_is": "O in C2H3O2, bonded to C", "atoms_like_it_with_itself": 1, "bond_lengths_ang": {"C": [1.21]}, "height_over_the_clean_face's_outermost_heavy_atom_ang": 0.3, "binding_energy_eV": {"r²SCAN": 538.14, "HSE06": 538.15, "PBEsol": 538.16}, "shifts": [{"from": "the substrate's own line", "eV": {"r²SCAN": -0.02, "HSE06": -0.01, "PBEsol": -0.02}, "initial-state_part_in_r²SCAN_eV": -0.16, "final-state_part_in_r²SCAN_eV": 0.14}, {"from": "free AcOH's O bonded to C", "eV": {"r²SCAN": -0.04, "HSE06": -0.04, "PBEsol": -0.1}, "initial-state_part_in_r²SCAN_eV": 0.93, "final-state_part_in_r²SCAN_eV": -0.97}], "in_r²SCAN": {"bader_charge_without_and_with_the_hole_e": [-1.2, -0.67], "species'_gain_of_bader_electrons_with_the_hole": 0.09, "correction_for_the_hole's_images_already_included_eV": 2.42}}, {"line": "C 1s", "atom": "C4", "which_is": "C in C2H3O2, bonded to 3 H and C", "atoms_like_it_with_itself": 1, "bond_lengths_ang": {"H": [1.09, 1.09, 1.09], "C": [1.49]}, "height_over_the_clean_face's_outermost_heavy_atom_ang": 2.4, "binding_energy_eV": {"r²SCAN": 291.59, "HSE06": 291.63, "PBEsol": 291.53}, "shifts": [{"from": "free AcOH's C bonded to 3 H and C", "eV": {"r²SCAN": 0.01, "HSE06": 0.02, "PBEsol": -0.03}, "initial-state_part_in_r²SCAN_eV": 0.66, "final-state_part_in_r²SCAN_eV": -0.65}], "in_r²SCAN": {"bader_charge_without_and_with_the_hole_e": [0.02, -1.1], "species'_gain_of_bader_electrons_with_the_hole": 0.07, "correction_for_the_hole's_images_already_included_eV": 2.58}}, {"line": "Si 2p3/2", "atom": "Si5", "which_is": "surface Si bonded to 3 O, and to O of the species", "atoms_like_it_with_itself": 1, "bond_lengths_ang": {"O": [1.62, 1.63, 1.65], "species O": [1.66]}, "height_over_the_clean_face's_outermost_heavy_atom_ang": -1.0, "binding_energy_eV": {"r²SCAN": 109.58, "HSE06": 109.65, "PBEsol": 109.32}, "shifts": [{"from": "the substrate's own line", "eV": {"r²SCAN": 0.77, "HSE06": 0.8, "PBEsol": 0.75}, "initial-state_part_in_r²SCAN_eV": 0.72, "final-state_part_in_r²SCAN_eV": 0.05}], "in_r²SCAN": {"bader_charge_without_and_with_the_hole_e": [3.22, 3.45], "correction_for_the_hole's_images_already_included_eV": 2.24}}, {"line": "O 1s", "atom": "O6", "which_is": "surface O bonded to H and Si", "atoms_like_it_with_itself": 1, "bond_lengths_ang": {"H": [0.97], "Si": [1.61]}, "hydrogen_bonds": ["donated to O, 1.73 Å from the H"], "height_over_the_clean_face's_outermost_heavy_atom_ang": -2.5, "binding_energy_eV": {"r²SCAN": 537.84, "HSE06": 537.82, "PBEsol": 537.78}, "shifts": [{"from": "the substrate's own line", "eV": {"r²SCAN": -0.32, "HSE06": -0.34, "PBEsol": -0.39}, "initial-state_part_in_r²SCAN_eV": -0.47, "final-state_part_in_r²SCAN_eV": 0.15}], "in_r²SCAN": {"bader_charge_without_and_with_the_hole_e": [-1.5, -0.87], "correction_for_the_hole's_images_already_included_eV": 2.1}}], "agreement_of_the_functionals": {"shifts_whose_sign_they_agree_on": 4, "shifts_whose_sign_they_disagree_on": 0, "other_shifts_within_0.1_eV_of_zero_in_one_or_more": 4, "their_mean_span": "0.06 eV, or 14% of the shifts' mean size"}, "clean_face's_top_atoms'_binding_energies_in_r²SCAN_eV": ["O bonded to H and Si, 0.3 Å deep: 538.64", "Si bonded to 4 O, 1.1 Å deep: 109.34", "O bonded to 2 Si, 1.6 Å deep: 537.91"], "structure": {"about": "In Å, with z along the outward normal. The atoms with lines are numbered, and the rest of the species and the slab's nearest atoms follow.", "cell_ang": [[12.048, 0.0, 0.0], [-0.184, 12.041, 0.0], [0.0, 0.0, 23.0]], "atoms": ["O1 0.00 0.00 0.00", "C2 1.14 0.58 0.47", "O3 1.76 1.38 -0.19", "C4 1.49 0.11 1.84", "Si5 -0.47 0.30 -1.56", "O6 1.43 2.76 -3.03", "H 1.66 -0.97 1.82", "H 0.65 0.29 2.51", "H 2.38 0.63 2.19", "H 0.79 2.45 -2.37", "Si 1.01 2.96 -4.57", "O 0.70 -0.27 -2.52", "O -1.95 -0.38 -1.67", "O -0.73 1.92 -1.74", "O 2.25 3.85 -5.10", "O -0.43 3.72 -4.75", "O 0.88 1.62 -5.49", "Si -3.41 0.31 -2.03", "H 2.44 4.62 -0.92", "O 2.92 0.25 -3.99", "Si -2.06 2.91 -1.86", "Si 3.84 3.81 -4.79", "O -3.27 1.84 -1.43", "O -1.41 1.34 -4.44", "O 4.40 2.38 -4.22", "Si 1.88 -0.88 -3.50", "O -1.39 -1.29 -4.30"]}, "run_times": ["the ground state of a slab in VASP, in PBEsol and then r²SCAN and then HSE06, with its answer to a field (103 atoms): 871 s on 16 vCPUs (AMD EPYC).", "a core hole of a slab in VASP, in PBEsol and then r²SCAN and then HSE06, 6 runs (103 atoms): 408 to 697 s each on 16 vCPUs (AMD EPYC)."]}